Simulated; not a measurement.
{"formula": "MgHf2In", "space_group": "P4/mmm", "property": "relaxed structure and formation energy", "method": {"name": "r²SCAN", "program": "dft", "known_error": "On alloys and other crystals with few anions or none in our tests, it missed measured formation enthalpies by 0.05 eV per atom and volumes by 1.5% on average. Its competing phases and elements may have used any of our builds. Put on one zero, their energies agreed within 0.13 meV per atom in nine of ten, but about one magnetic run in fifty ended in another state."}, "notes": ["A learned potential took the relaxation's first steps, and DFT finished it. No distortion of lower symmetry was looked for, except any that an order of spins or orbitals brings, so the crystal may be unstable against one.", "The values with spin–orbit coupling rest on a further run, with no atom moved. All the others leave it out.", "The hull is built from a list of measured and predicted phases of these elements, in the same method. Most of those were relaxed by a learned potential and then loosely by DFT, which in a few left the potential's cell as it was.", "In our tests the cohesive energies of 22 transition metals missed by 0.4 eV per atom on average, and a compound carries its elements' errors in proportion.", "The states at the Fermi level are averaged over about 0.1 eV.", "The formation energy is relative to hcp Mg, hcp Hf and tetragonal In.", "Our list of phases has no other structure of this formula, so none was compared."], "structure": {"cell": {"a": 4.355, "c": 4.477}, "sites": [["Mg", "1a", 0, 0, 0], ["Hf", "2e", 0, 0.5, 0.5], ["In", "1c", 0.5, 0.5, 0]], "relaxed_in": "r²SCAN", "before_relaxation": {"source": "a calculated one from the Alexandria database", "space_group": "P4/mmm", "cell": {"a": 4.374, "c": 4.492}, "sites": [["Mg", "1a", 0, 0, 0], ["Hf", "2e", 0, 0.5, 0.5], ["In", "1c", 0.5, 0.5, 0]]}}, "values": {"formation_energy_eV_per_atom": -0.102, "energy_above_hull_meV_per_atom": 64, "cohesive_energy_eV_per_atom": 4.31, "band_gap_eV": 0.0, "states_at_fermi_level_per_eV_per_atom": 0.83, "unenhanced_sommerfeld_coefficient_mJ_per_K2_per_mol_of_atoms": 1.96, "density_g_per_cm3": 9.7, "volume_Å3_per_atom": 21.23, "magnetic_order": "none", "formation_energy_with_spin_orbit_eV_per_atom": -0.102, "band_gap_with_spin_orbit_eV": 0.0, "states_at_fermi_level_with_spin_orbit_per_eV_per_atom": 0.84, "dimensions_of_bonding": 3, "is_polar": false, "nearest_neighbours_Å": {"Hf–Hf": 3.08, "Mg–In": 3.08}, "neighbours": {"Mg": "4 In at 3.08 Å and 8 Hf at 3.12 Å [cuboctahedron]", "Hf": "4 Hf at 3.08 Å, 4 Mg at 3.12 Å and 4 In at 3.12 Å [cuboctahedron]", "In": "4 Mg at 3.08 Å and 8 Hf at 3.12 Å [cuboctahedron]"}, "lowest_mixture_of_other_formulas": [{"formula": "Hf2In", "space_group": "I4/mmm", "share_of_atoms": 0.75, "formation_energy_eV_per_atom": -0.22, "structure_is_by_analogy": true}, {"formula": "Mg", "share_of_atoms": 0.25}], "energy_above_that_mixture_meV_per_atom": 64}, "notes_on_the_results": {"notes": ["No lower state came from starting with parallel or opposed spins. The relaxation ended with a net 0.11 μB in its cell of 4 atoms, which counts as only a trace, so the final run had no spin."]}, "run_times": {"relaxation_and_ground_state": ["The learned potential PET-MAD, first guess at the structure, which DFT may not use (4 atoms): 12 s on 4 vCPUs (Intel Xeon).", "r²SCAN single point, 17 runs: from 4 s (4 atoms, 360 k-points, light settings) to 20 s (8 atoms, 180 k-points, spin-polarised, light settings) on 4 vCPUs (AMD EPYC), summing to 2.6 min.", "r²SCAN relaxation, 2 runs (4 atoms, 432 k-points, spin-polarised, 4 steps): 15 to 22 s each on 4 vCPUs (AMD EPYC).", "r²SCAN relaxation (4 atoms, 2,420 k-points, 4 steps): 10 s on 16 vCPUs (AMD EPYC).", "r²SCAN single point with band energies (4 atoms, 500 k-points, bands at 249 k-points): 10 s on 4 vCPUs (AMD EPYC).", "r²SCAN single point with density of states (4 atoms, 13×13×13 k-mesh): 15 s on 4 vCPUs (AMD EPYC).", "r²SCAN+SOC single point with density of states (4 atoms, 13×13×13 k-mesh): 17 s on 16 vCPUs (AMD EPYC).", "Together these used 22 vCPU-minutes."]}}